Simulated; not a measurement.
{"formula": "C11H12CoN2O4", "space_group": "P-1", "property": "Bader charges", "method": {"name": "r²SCAN+rVV10, with Bader's analysis of the density", "program": "our DFT code", "known_error": "In our tests on over 100 crystals, our DFT code's and VASP's mean charges of an element differed by 0.01 e in the median, and by about 0.3 e at most, in perchlorates, where our DFT code's match a calculation with all the electrons."}, "notes": ["Sites are numbered by element in the order of the structure's list, and are given only where an element's atoms differ by 0.05 e or more.", "A Bader charge is not an oxidation state: in a salt it's usually smaller, and in an alloy it also counts how the atoms share the space.", "Our own script averages the atoms' charges, and gives any maximum of the density on a bond between two like atoms of a non-metal or metalloid to those atoms.", "The remaining notes are on the crystal's structure and ground state.", "Without a U, the gap in r²SCAN+rVV10 of a compound with moments on an open d shell can be several times too narrow.", "r²SCAN+rVV10 can choose the wrong magnetic order, or give one to a crystal that really has none."], "values": {"mean_charges_e": {"N": -1.34, "H": 0.09, "Co": 1.4, "C": 0.48, "O": -1.26}, "charges_of_unlike_sites_e": {"H1": 0.03, "H2": 0.06, "H3": 0.13, "H4": 0.01, "H5": 0.52, "H6": -0.01, "H7": 0.14, "H8": 0.1, "H9": 0.04, "H10": 0.01, "H11": 0.0, "H12": -0.01, "C1": 1.71, "C2": 0.01, "C3": 1.09, "C4": -0.07, "C5": 0.03, "C6": 0.39, "C7": 0.42, "C8": 0.0, "C9": 0.02, "C10": 1.66, "C11": 0.03}, "mean_basin_volumes_Å3": {"N": 13.3, "H": 6.4, "Co": 9.9, "C": 8.3, "O": 15.0}}, "structure": {"cell": {"a": 7.169, "b": 7.777, "c": 9.706, "alpha": 86.28, "beta": 83.49, "gamma": 85.52}, "sites": [["N", "2i", 0.2248, 0.0993, 0.4401], ["N", "2i", 0.2319, 0.8274, 0.5146], ["H", "2i", 0.0307, 0.2269, 0.8816], ["H", "2i", 0.0717, 0.6377, -0.0102], ["H", "2i", 0.1277, 0.9087, 0.3211], ["H", "2i", 0.1577, 0.9214, 0.909], ["H", "2i", 0.1964, 0.2081, 0.3798], ["H", "2i", 0.2231, 0.9691, 0.0709], ["H", "2i", 0.3306, 0.2053, 0.6116], ["H", "2i", 0.3431, 0.8598, 0.7059], ["H", "2i", 0.3546, 0.3616, 0.9475], ["H", "2i", 0.4171, 0.6871, 0.8896], ["H", "2i", 0.4311, 0.1752, 0.8614], ["H", "2i", 0.5083, 0.8886, 0.9003], ["Co", "2i", 0.2005, 0.5748, 0.5468], ["C", "2i", 0.079, 0.5131, 0.277], ["C", "2i", 0.1057, 0.7215, 0.0689], ["C", "2i", 0.1895, 0.9392, 0.4117], ["C", "2i", 0.2059, 0.615, 0.1765], ["C", "2i", 0.2226, 0.8652, -0.0003], ["C", "2i", 0.292, 0.0918, 0.5671], ["C", "2i", 0.2961, 0.922, 0.6124], ["C", "2i", 0.3911, 0.6177, 0.1869], ["C", "2i", 0.4233, 0.7919, 0.9586], ["C", "2i", 0.4763, 0.5181, 0.3025], ["C", "2i", 0.4813, 0.2799, 0.9151], ["O", "2i", 0.0009, 0.4063, 0.6173], ["O", "2i", 0.0403, 0.3648, 0.2556], ["O", "2i", 0.346, 0.4906, 0.7041], ["O", "2i", 0.3734, 0.445, 0.4011]], "relaxed_in": "r²SCAN+rVV10", "starting_structure": "a measured one from the Crystallography Open Database"}, "ground_state": {"method": "r²SCAN+rVV10", "program": "our DFT code", "energy_above_hull_meV_per_atom": 166, "magnetic_order": "antiferromagnetic"}, "notes_on_the_results": {"notes": ["The remaining notes are on the crystal's structure and ground state.", "Its volume ends 6% smaller than in the measured structure from which it began. The calculation leaves out thermal and zero-point expansion."]}, "run_times": {"this_property": ["Our DFT code, r²SCAN+rVV10 single point with Bader charges (60 atoms, 80 k-points, spin-polarised): 5.2 min on 16 vCPUs (AMD EPYC)."]}}